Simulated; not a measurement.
{"material": "amorphous Al₈₀Li₂₀ oxide", "nominal_atomic_percent": {"Al": 34.78, "Li": 8.7, "O": 56.52}, "how_its_cells_were_made": "The learned potential PET-MAD-S 1.6 cooled 6 melts of about 100 atoms (starting temperature 3500 to 3800 K) at 95 to 100 K/ps, with its pressure corrected to DFT's, to 45% of their starting temperature, and then to 300 K in a few ps. VASP, in r²SCAN+rVV10 without spin, then relaxed each glass's atoms and volume at 0 K. Springs kept the hot anions from pairing. So fast a quench leaves more disorder than a real glass has, and the composition may really crystallise or unmix.", "cell": "Number 2 of 6. One cell's values scatter about the glass's.", "atoms_in_the_cell": {"Al": 35, "Li": 9, "O": 57}, "structure": {"method": "A learned potential's quench, last relaxed in r²SCAN+rVV10 by our DFT code.", "cubic_cell_side_angstrom": 10.452, "positions_angstrom": {"Al": [[3.65, 8.39, 3.13], [9.79, 8.96, 5.64], [7.33, 2.89, 8.66], [7.22, 8.66, 0.85], [6.12, 6.56, 2.91], [8.24, 3.49, 5.93], [5.92, 8.65, 8.43], [4.44, 0.99, 8.5], [7.01, 1.26, 3.76], [3.43, 9.3, 0.02], [0.51, 7.61, 3.03], [9.45, 5.26, 9.24], [4.95, 10.09, 5.71], [2.87, 1.82, 5.97], [3.97, 0.6, 2.84], [6.55, 1.63, 1.08], [5.0, 3.8, 9.65], [9.76, 10.43, 2.98], [8.06, 0.01, 9.68], [3.25, 4.91, 7.27], [9.73, 2.15, 9.73], [8.04, 6.69, 6.8], [6.66, 6.14, 9.7], [10.43, 1.58, 5.58], [1.71, 2.12, 3.21], [2.05, 1.36, 0.19], [0.03, 4.56, 4.14], [3.91, 6.37, 0.79], [0.04, 9.51, 10.37], [1.33, 6.81, 0.26], [4.81, 7.19, 5.76], [1.76, 7.08, 5.59], [7.69, 0.47, 6.69], [0.64, 6.98, 8.05], [7.7, 3.82, 3.02]], "Li": [[7.55, 8.54, 4.06], [1.89, 4.3, 10.27], [1.13, 0.03, 8.08], [6.05, 5.01, 4.96], [5.04, 3.43, 2.25], [6.12, 5.23, 7.33], [8.84, 6.27, 1.61], [2.15, 2.89, 8.29], [2.24, 5.34, 2.9]], "O": [[7.19, 10.01, 8.14], [5.54, 1.41, 2.77], [4.07, 0.76, 6.74], [2.66, 1.56, 1.83], [7.91, 2.2, 7.09], [6.5, 0.41, 5.41], [9.95, 3.35, 5.48], [10.12, 8.89, 3.91], [7.37, 2.87, 4.54], [9.48, 6.28, 7.74], [0.7, 8.21, 6.5], [8.26, 5.85, 10.35], [8.72, 8.96, 10.39], [6.08, 7.02, 4.59], [3.3, 7.46, 4.88], [7.93, 1.82, 9.99], [10.36, 0.01, 1.4], [1.32, 1.24, 6.6], [7.77, 2.34, 2.14], [9.34, 0.21, 6.04], [0.28, 1.24, 3.86], [1.98, 6.16, 7.09], [0.83, 2.59, 10.34], [0.64, 8.09, 9.41], [4.57, 9.76, 9.13], [6.24, 4.8, 2.97], [9.85, 0.44, 9.16], [2.79, 3.45, 6.49], [3.99, 9.66, 1.67], [0.72, 5.61, 9.47], [2.42, 5.53, 1.12], [3.47, 4.37, 8.92], [4.51, 7.01, 2.35], [1.86, 10.11, 10.21], [3.04, 7.6, 10.35], [8.08, 10.4, 3.38], [0.74, 6.26, 4.33], [8.33, 8.1, 5.86], [2.02, 8.26, 2.75], [6.56, 4.45, 8.86], [6.71, 6.97, 7.96], [6.17, 7.89, 10.11], [9.17, 3.58, 8.83], [5.23, 5.47, 0.13], [7.6, 5.08, 6.16], [7.35, 7.59, 2.23], [9.07, 4.85, 3.18], [3.06, 1.59, 4.24], [3.09, 1.69, 9.29], [5.35, 2.8, 0.59], [6.77, 10.38, 0.6], [4.64, 5.59, 6.44], [5.64, 2.24, 8.54], [1.38, 3.79, 3.4], [0.05, 7.05, 1.48], [5.12, 8.65, 6.73], [4.32, 9.74, 4.12]]}}, "density": {"method": "The volume that VASP's r²SCAN+rVV10 gave after the learned potential's quench.", "known_error": "It was 4% from the measured density (root mean square) in 45 oxide glasses and dense films.", "g_per_cm3": 2.79}, "thermal_conductivity": {"method": "Calculated by the harmonic theory of Allen and Feldman, in r²SCAN+rVV10 without spin, by our plane-wave PAW DFT code. That relaxed the cell's atoms again at its volume, to 0.003 eV/Å, and found its force constants by perturbation theory, at 500 eV and Γ. They were interpolated to 4×4×4 wavevectors, with the long-ranged forces of the Born charges. A mode's diffusivity sums its couplings to the others by the heat flux, and we gave that sum's delta function a Gaussian's standard deviation of 1.5 meV, which is four spacings of the lower half of the modes. The modes have Bose–Einstein statistics, and the structure is frozen at every temperature. Anharmonicity, the long free paths of sound waves, any electrons' heat and a film's interfaces are left out.", "known_error": "It usually reads low, and it failed its check on films. For about 55 bulk oxide glasses at room temperature, it gave a median 0.8 of the measured value, and 0.65 to 1.1 for eight in ten. About a quarter of those were measured as diffusivities, which we multiplied by our own heat capacities. For 19 oxide and nitride films the median was 0.8 too, but that range was 0.5 to 1.6, and it predicted the changes between one laboratory's films no better than assuming none. In–Zn and In–Ga–Zn oxides read 0.45 to 0.75, and no oxide of Hf or Zr could be checked. Other temperatures are nearly unchecked, and the cold values can be much lower still, as Si₃N₄'s was at 100 K.", "cautions": ["Some of these results are doubtful; see the notes after them."], "at_300_k_w_per_m_k": 1.42, "along_x_y_and_z_at_300_k_w_per_m_k": [1.37, 1.52, 1.37], "by_temperature_w_per_m_k": {"100 K": 0.566, "150 K": 0.884, "200 K": 1.12, "250 K": 1.29, "300 K": 1.42, "400 K": 1.58, "500 K": 1.68, "600 K": 1.73}, "notes_on_the_results": {"cautions": ["In this cell, halving or doubling the Gaussian changes the value at 100 K by 11%."]}}, "dielectric_response": {"method": "Perturbation theory in r²SCAN+rVV10 by our DFT code, on a shifted 2×2×2 mesh, with the ions' part from the harmonic modes at Γ. One soft mode can dominate that part in a cell.", "known_error": "These weren't themselves checked against measurements. In 356 oxide cells both constants were a median 2% above those of a method in VASP, whose static constant erred by about 25% against measured oxides. That one was 1.6 to 1.8 times too high for five of nine films with much La or Zr, and only 0.4 to 0.6 of the four highest measured constants, those of Nb₂O₅, SrTa₂O₆, LaLuO₃ and a bismuth borate.", "electronic_dielectric_constant": 2.65, "static_dielectric_constant": 8.61, "mean_born_charges_e": {"Al": 2.64, "Li": 1.04, "O": -1.78}}, "run_times": ["r²SCAN+rVV10 relaxation, perturbation theory with a field and Allen–Feldman sums in our DFT code (101 atoms): 351 s on 16 vCPUs (AMD EPYC)."]}